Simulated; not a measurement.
{"formula": "Cd2Ge2As3P", "space_group": "C2", "property": "point defect", "of": {"defect": "Sb on Ge's site"}, "method": {"name": "r²SCAN+rVV10 supercell at one k-point, searched from several starting structures in PBEsol, corrected for its size, and set against HSE06's band edges", "program": "VASP 6.6.1, with our DFT code for the band edges and the permittivity, and pydefect 0.10.1 for the correction", "known_error": "Twenty donors' levels were 0.15 eV from measured ones on average, but the seven deeper than 0.1 eV were 0.4 off and the worst 1.4; formation energies were 0.5 eV off for Schottky and Frenkel pairs, nearly all in halides, and a like calculation of neutral oxygen vacancies was 0.8 eV off."}, "notes": ["Only the nearest neighbours are listed, so longer bonds may be left out."], "caution": "Some of these results are doubtful; see the notes after them.", "values": {"host_band_gap_eV": 0.82, "stable_charges": [1, 0], "transition_levels": [{"charges": "+1/0", "above_valence_band_eV": 0.81, "below_conduction_band_eV": 0.0, "kind": "shallow donor"}], "formation_energy_with_fermi_level_at_valence_band_top_eV": {"+1": 0.36, "0": 1.18, "-1": 2.51}, "formation_energy_with_fermi_level_in_mid_gap_eV": 0.77, "growth_for_these_energies": {"favours_the_defect": "most", "chemical_potentials_from_elements_at_0_K_eV": {"Sb": 0.0, "Ge": -0.1}, "in_equilibrium_with": ["elemental Sb", "solid CdGeAs₂ from the Materials Project", "solid CdP₂ from the Materials Project"]}}, "structure": {"cell": {"a": 12.538, "b": 5.921, "c": 5.879, "beta": 117.47}, "sites": [["Cd", "4c", 0.1205, 0, 0.8608], ["Ge", "4c", 0.1236, 0.5125, 0.3781], ["As", "2a", 0, 0.2878, 0], ["As", "4c", 0.2505, 0.2608, 0.7244], ["P", "2b", 0, 0.7225, 0.5]], "relaxed_in": "r²SCAN+rVV10", "starting_structure": "a calculated one from the Open Quantum Materials Database"}, "ground_state": {"method": "r²SCAN+rVV10", "program": "our DFT code", "energy_above_hull_meV_per_atom": 2, "magnetic_order": "none"}, "notes_on_the_results": {"notes": ["Charges from +1 to −1 were calculated, in a supercell of 48 atoms whose images lie 10.9 Å apart. There, at one mean-value k-point, away from Γ, VASP relaxed ten defect structures with PBEsol, and then, with r²SCAN+rVV10, the best at each charge that the defect held. A relaxation stops, often at its first step in the second functional, once it is predicted to gain under 4 meV more in the first or 8 meV in the second, and that gain is counted. One that runs out of steps may have up to 50 meV left. The size correction (after Kumagai and Oba) uses a static permittivity of 13.7 to 14.2 by axis, from our DFT code's perturbation theory with r²SCAN. That functional gives this crystal a direct gap of only 0.45 eV, so the permittivity is a rough one, from a coarse k-mesh that avoids the points of high symmetry.", "Aligned by the mean electrostatic potential, HSE06's valence-band top lies 0.17 eV below r²SCAN+rVV10's, and its conduction-band bottom 0.20 eV above r²SCAN+rVV10's, whose gap is 0.44 eV with the supercell's settings. Unless it is said below, a deep level stays put while those edges move, so its depth changes by that edge's shift.", "The level (+1/0) is shallow: no deeper state of its electron was found by a search that began in PBEsol, and a hydrogen-like model with a calculated band mass of 0.07 free-electron masses binds it by under 0.01 eV. No negative state was found to be stable in the gap (though the crossing (+1/−1) lies only 0.26 eV inside the conduction band).", "At a charge of +1, it has 1 P at 2.50 Å and 3 As at 2.60 Å, where Ge had 1 P at 2.34 Å and 3 As at 2.43 Å.", "At a charge of −1 it or the atoms near it can rearrange, but the best such structure that was found misses being stable by 0.52 eV where it comes nearest: it has 1 P at 2.54 Å and 2 As at 2.61 Å, where Ge had 1 P at 2.34 Å and 3 As at 2.43 Å (of which 1 As is now 3.44 Å away), and lies 1.4 Å off the site.", "These energies put the crystal 2 meV per atom above its competing phases of other formulas, which is within the functional's error, so it is taken as level with them, which narrows the chemical potentials' range or fixes them.", "The remaining notes are on the crystal's structure and ground state.", "In r²SCAN+rVV10, a gap as narrow as this crystal's is often half the real one, or less."]}, "run_times": {"this_property": ["Our DFT code, r²SCAN single point, 2 runs (8 atoms): 12 s (48 k-points) and 16 s (200 k-points) on 4 vCPUs (Intel Xeon 6975P-C).", "Our DFT code, r²SCAN single point with band energies, 3 runs (8 atoms): from 11 s (135 k-points, bands at 5 k-points) to 31 s (135 k-points, bands at 172 k-points) on 4 vCPUs, summing to 60 s.", "Our DFT code, HSE06 single point with band energies (8 atoms, 75 k-points, bands at 2 k-points): 69 s on 16 vCPUs (AMD EPYC).", "Our DFT code, r²SCAN DFPT permittivity and Born charges with their ground state (8 atoms, 50 k-points): 1.9 min on 16 vCPUs (AMD EPYC).", "Our DFT code, r²SCAN DFPT Γ-point phonons with their ground state (8 atoms, 50 k-points): 13 min on 16 vCPUs (AMD EPYC).", "pydefect, finite-size charge corrections, 14 runs: 2 to 3 s each on 4 vCPUs, summing to 31 s.", "Its runs, timed or not, include those on the perfect crystal, and any on an element, but not those behind its hull of competing phases."]}}